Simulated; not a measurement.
{"formula": "B2S3", "space_group": "R-3c", "property": "electric field gradients and quadrupole couplings", "method": {"name": "r²SCAN+rVV10", "program": "dft", "known_error": "In our tests on 74 crystals, 83 quadrupole couplings of various elements lay typically 10% from the measured ones, and within 25% four times in five, though small ones can be far off."}, "notes": ["The gradients are for atoms at rest. Vzz is the tensor's principal value of largest size. A coupling is the size of eQVzz/h, for the isotope's tabulated quadrupole moment Q (Stone, IAEA, INDC(NDS)-0833, 2021).", "The remaining notes are on the crystal's structure and ground state.", "The gap in r²SCAN+rVV10 is typically 20 to 30% too narrow, by our tests."], "structure": {"cell": {"a": 5.438, "c": 20.955}, "sites": [["B", "12c", 0, 0, 0.0838], ["S", "18e", 0.3309, 0, 0.25]], "relaxed_in": "r²SCAN+rVV10", "starting_structure": "a calculated one from the Open Quantum Materials Database"}, "values": {"sites": {"B": {"Vzz_1e21_V_per_m2": 2.33, "asymmetry": 0.0, "Vzz_axis": "along c", "isotope": "11B", "quadrupole_coupling_size_MHz": 2.28, "highest_NQR_line_MHz": 1.14}, "S": {"Vzz_1e21_V_per_m2": 11.7, "asymmetry": 0.12, "isotope": "33S", "quadrupole_coupling_size_MHz": 19.6, "highest_NQR_line_MHz": 9.84}}}, "ground_state": {"method": "r²SCAN+rVV10", "program": "dft", "energy_above_hull_meV_per_atom": 79, "magnetic_order": "none"}, "notes_on_the_results": {"notes": ["By Löwdin's projections, B's p orbital along the axis of Vzz holds 0.61 electrons, and the two across it 0.83 each on average. These counts move charge from anions to cations, so they compare only between sites with like neighbours, and to about 0.03 electron. In our tests such counts followed large changes of a gradient, but not always those of about 10%.", "The remaining notes are on the crystal's structure and ground state.", "The crystal lies 79 meV per atom above another structure of this formula, a measured one (COD 1510827) in space group P2_1/c."]}, "run_times": {"this_property": ["r²SCAN+rVV10 single point with electric field gradients (10 atoms, 245 k-points): 12 s on 4 vCPUs (Intel Xeon).", "r²SCAN+rVV10 single point (10 atoms, 245 k-points): 13 s on 4 vCPUs (Intel Xeon).", "Together these used 1.7 vCPU-minutes."]}}